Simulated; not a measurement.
{"formula": "ScMgNi10", "space_group": "Pmmm", "property": "magnetocrystalline anisotropy and orbital moments", "method": {"name": "r²SCAN with spin–orbit coupling, in the projected form, by second variation, summed by tetrahedra, without the spins' canting", "program": "dft", "known_error": "On 20 ferromagnetic metals in our tests, given their measured structures and orders, it had the measured easy direction for 16 and the anisotropy constant within a factor of two for 10, but another order can reverse its sign. r²SCAN has no unique form for spins that can tilt. On 60 random magnets with small cells, in the DFT code but with smearing, older PAW data and coarser k-meshes, the spin–orbit part in its multicollinear form, which we trust less, differed from the projected form's by a median of 21%, and had the other sign for 6."}, "notes": ["The anisotropy field is 2K/M, the magnetic hardness is √(K/μ₀M²), and the bound on the energy product is for a coercivity as large as that field.", "The anisotropy is for 0 K, and includes the dipolar energy. We haven't tested the orbital moments against measurements.", "An element's sites are numbered as they come in the structure.", "The remaining notes are on the crystal's structure and ground state.", "r²SCAN can give a metal moments that are too large, or that the real one lacks, and can choose the wrong order."], "values": {"anisotropy_constant_MJ_per_m3": 0.62, "anisotropy_energy_meV_per_magnetic_atom": 0.058, "easy_axis": "a", "hard_axis": "b", "direction_is_clear_of_the_k_point_error": true, "anisotropy_field_T": 4.5, "magnetic_hardness_parameter": 2.55, "bound_on_the_energy_product_kJ_per_m3": 24, "spin_magnetisation_T": 0.35, "orbital_moments_μB": {"spins along a": {"Sc": -0.006, "Ni1": 0.046, "Ni2": 0.039, "Ni3": 0.032, "Ni4": 0.026, "Ni5": 0.042}, "spins along c": {"Sc": -0.004, "Ni1": 0.042, "Ni2": 0.038, "Ni3": 0.041, "Ni4": 0.032, "Ni5": 0.036}}}, "structure": {"cell": {"a": 3.924, "b": 4.695, "c": 8.115}, "sites": [["Sc", "1a", 0, 0, 0], ["Mg", "1g", 0, 0.5, 0.5], ["Ni", "1d", 0.5, 0, 0.5], ["Ni", "1f", 0.5, 0.5, 0], ["Ni", "2q", 0, 0, 0.3341], ["Ni", "2r", 0, 0.5, 0.1679], ["Ni", "4v", 0.5, 0.2493, 0.2491]], "relaxed_in": "r²SCAN", "starting_structure": "a calculated one from the Alexandria database"}, "ground_state": {"method": "r²SCAN", "program": "dft", "energy_above_hull_meV_per_atom": 72, "magnetic_order": "ferromagnetic"}, "notes_on_the_results": {"notes": ["Spin–orbit coupling is added to the collinear state by second variation. In r²SCAN the spin moments within atomic spheres are Sc −0.12, Ni1 0.59, Ni2 0.56, Ni3 0.47, Ni4 0.44, Ni5 0.57 μB.", "The easiest direction is a. Spins along c cost 0.058 meV per magnetic atom more, and along b, the hardest, 0.060. The barrier between the first two is K = 0.62 MJ/m³, to within about 0.04 from the k-points and how they are summed.", "In meV per magnetic atom, the energy along c less that along a is made of +0.049 from spin–orbit coupling in second variation with smearing, +0.008 from removing the smearing and +0.001 from the dipolar fields between the atoms (without a sample's shape). Half the change in each element's spin–orbit energy is Sc +0.000, Mg +0.000, Ni +0.050. That splits what two elements cause together equally between them, and would add up to the first part if second order were exact.", "Orbital moments are means over a site's atoms, projected on orthogonalised (Löwdin) atomic orbitals, in second variation, and positive where parallel to the atom's spin.", "The dipolar part is summed over the spin density of the run without spin–orbit coupling. It leaves out each atom's field on itself, taking an atom to be all the points that lie nearest to it.", "In its projected form, r²SCAN sees the spin density only along the direction that is being tested, so a tilt of the spins away from that direction has no exchange field. Symmetry lets the spins cant when they lie along some of these directions. The projected form leaves out the energy of that canting, which can exceed the whole anisotropy, and reverse its sign.", "The finest k-mesh has 2,048 points. The directions' energies are summed on it by tetrahedra, which have no smearing but converge more slowly with the k-mesh. The density, the spin and orbital moments and the elements' shares have a Gaussian smearing of 0.1 eV. The PAW data and the cutoff, of 528 eV, are the defaults of the DFT code."]}, "run_times": {"this_property": ["r²SCAN single point (12 atoms, 256 k-points, spin-polarised): 52 s on 8 vCPUs (Intel Xeon).", "NumPy and SciPy, dipolar sum over the spin density: 7 s on 8 vCPUs (Intel Xeon).", "r²SCAN single point with force-theorem magnetic anisotropy, continued from the converged state (12 atoms, 256 k-points, 2,048-point k-mesh for the non-self-consistent bands, spin-polarised): 7.2 min on 8 vCPUs (Intel Xeon).", "Together these used 65 vCPU-minutes."]}}